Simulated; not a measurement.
{"fragment": "CH2OH", "formula": "CH3O", "covered_by": "CO*, 8 in the cell, or 7.8 a nm²", "face": "Ir(111)", "about": "Part of a network of reactions for the thermal atomic layer deposition of Ir on itself. The slab was cut from the crystal at rev-vdW-DF2's lattice (a = 3.859 Å), and is 11.1 Å thick, with its lowest 67% of atoms held. In rev-vdW-DF2's tests of this slab with Cl, CO and an adatom, a finer k-mesh than the energies' moved an energy of adsorption by up to 0.02 eV (1.0%), a wider cell (where the site was the same) by 0.05 eV (2.3%), and more held layers by 0.06 eV (2.9%), where the percentages are of those energies' mean size.", "method": "Plane-wave PAW DFT in our DFT code. rev-vdW-DF2 made the structures and vibrations, from starts that learned potentials proposed, and r²SCAN+rVV10, optB88-vdW and RPBE are single points on those structures. optB88-vdW is close kin to rev-vdW-DF2, so their agreement shows little. RPBE has no dispersion, so it binds large fragments too weakly, to the slab and to each other. A star marks what is adsorbed. Energies are electronic, with no zero-point energy unless they say so. PET-MAD ran with D3 dispersion. The slab is Ir96, with its lowest 64 atoms held, in a cell of 1.03 nm² by 27.5 Å, with a dipole correction. Its k-mesh is 2×2 shifted for structures and 3×3 shifted for energies, which are extrapolated from a Gaussian smearing of 0.2 eV. Each energy had a search for lower electronic states. rev-vdW-DF2's also tested for a magnet, and the other methods have spin only where it found one. In a bond or a structure the slab's atoms are marked (s) and the layer's (l), and z is from the slab's highest atom under the layer alone. Atoms count as bonded within 1.22 times the sum of their covalent radii plus 0.1 Å, and hollows of different stacking aren't told apart. Wavenumbers are with the slab held still, so by the reduced mass the stretch of a bond to one of its atoms is too low, by up to about half where that atom is much the lighter. The layer is held still too, so the stretch of a heavy atom's bond to one of its light atoms can be several times too low. The layer's copies are spectators, and whatever the equation names is added to them. Every structure has that same count, which stay whole on the slab but are arranged anew, and its energy is taken against the layer alone, as its own search arranged it, which needn't be the lowest way. What is added can squeeze the spectators into the rest of a small cell, which can cost more than on a wide face at this coverage. Only a metal atom that is added, bare or in a complex, may bond to spectators, and not if one of its ligands is their like. Any other bond to one counts as another species, and so as another step. Whether such a layer would form, or last at a process's temperature, isn't tested here.", "the_layer_alone_in_rev-vdW-DF2": {"copies_by_their_bonds": {"C to 1 Ir": 8}}, "known_errors": ["Against 9 binding energies of H, O and small molecules on Ru, Rh and Ir, derived from measurements, the mean absolute error was 0.33 eV (29% of the mean size) in rev-vdW-DF2, 0.49 (43%) in r²SCAN+rVV10, 0.33 (29%) in optB88-vdW and 0.29 (25%) in RPBE. In rev-vdW-DF2, all of them were too strong. RPBE's error is mostly that of NH₃ and two alkanes, which it binds too weakly or not at all. In rev-vdW-DF2, 7 differences between them of over 0.2 eV (0.61 on average) were 25% off, and 100% had the right sign. So rev-vdW-DF2 missed our pass mark (0.2 eV and 25%, with differences under 50% off and 85% right in sign). Trends between faces are barely tested. No measured case had a halogen, a precursor or a large ligand, or was on Mo or a compound.", "That check is of clean faces. Among spectators only two values were checked, water's binding among O on Ru and CO's barrier to burning among O on Rh (with 0.44 of a layer, against the measured 0.5), and the mean absolute error was 0.18 eV (20% of the mean size) in rev-vdW-DF2, 0.33 (37%) in r²SCAN+rVV10, 0.18 (21%) in optB88-vdW and 0.27 (30%) in RPBE. These are too few for a pass.", "A lower arrangement may exist. A fragment that is no step's reactant has seldom had such a start.", "Of 161 random states and tops on covered faces, a search twice as long from another seed found one lower by over 0.1 eV for 29 (18%), by 1.12 eV at most, and only a higher one for 25. It found one for 1 of the 2 that had none.", "In 14 random cases with no spin in the narrower cells, VASP's r²SCAN+rVV10 gave the saddles' heights over their two ends within 0.008 eV of this program's on average (1.0% of their mean size), and 0.04 eV at worst."], "search": "The learned potential PET-MAD relaxed 72 starts, and then 48 changes to the lowest. Another learned potential relaxed the lowest again. DFT relaxed 3 of the proposed structures.", "reaction": "CH4(g) + H2O(g) → CH2OH* + 1.5 H2(g)", "its_energy_eV": {"covered": {"rev-vdW-DF2": 1.16, "r²SCAN+rVV10": 1.04, "optB88-vdW": 1.14, "RPBE": 2.43, "range": "1.39 eV, 96% of their mean size (0.12 eV without RPBE)", "signs": "agree"}, "clean": {"rev-vdW-DF2": 0.74, "r²SCAN+rVV10": 0.68, "optB88-vdW": 0.73, "RPBE": 1.61}}, "rise_from_the_clean_face_eV": {"rev-vdW-DF2": 0.42, "r²SCAN+rVV10": 0.36, "optB88-vdW": 0.4, "RPBE": 0.82, "range": "0.46 eV, 92% of their mean size (0.06 eV without RPBE)", "signs": "agree"}, "in_rev-vdW-DF2": {"bonded": "C to 1 Ir; O to 1 Ir", "bonded_on_the_clean_face": "C to 1 Ir; O to 1 Ir", "bonds_to_the_slab_Å": {"C1–Ir(s)": [2.1], "O4–Ir(s)": [2.25]}, "own_bonds_Å": {"C1–H2": 1.09, "C1–H3": 1.1, "C1–O4": 1.48, "O4–H5": 0.98}, "bader_charge_e": -0.07, "bader_charges_e": {"C1": 0.25, "H2": 0.06, "H3": 0.04, "O4": -1.0, "H5": 0.58}, "work_function_eV": {"the_layer_alone": 6.23, "with_it": 5.9}, "wavenumbers_cm-1": "145 170 203 316 502 537 703 814 1097 1196 1255 1406 2973 3058 3584", "to_the_nearest_spectators_Å": ["H2–C(l) 2.49", "H5–C(l) 2.51", "O4–C(l) 2.97"], "structure_Å": "C1 0.00 0.00 1.89; H2 -0.55 -0.75 2.46; H3 0.97 0.21 2.36; O4 -0.83 1.22 1.94; H5 -0.32 1.93 2.40; Ir(s) 0.21 -0.55 -0.13; Ir(s) -1.12 1.73 -0.23; C(l) -1.61 -2.90 1.78; C(l) 0.65 4.16 1.79; C(l) -3.78 1.52 1.79"}, "run_times": ["a search for a fragment's layers with the learned potential PET-MAD (136 atoms): 3,047 s on 16 vCPUs (AMD EPYC).", "anneals by molecular dynamics, and relaxations with a learned potential, and not DFT (112 atoms): 83 s on one shared H100.", "relaxations with a learned potential, and not DFT, 2 runs (112 to 117 atoms): 1 to 2 s each on one shared H100.", "rev-vdW-DF2 relaxation of a slab in our DFT code, 8 runs (112 to 117 atoms): 79 to 581 s each on 16 vCPUs (AMD EPYC, Intel Xeon).", "rev-vdW-DF2 single point on a slab in our DFT code, with a search for lower electronic states, 3 runs (112 to 117 atoms): 47 to 1,047 s each on 16 vCPUs (AMD EPYC, Intel Xeon).", "a search for a fragment's poses with the learned potential PET-MAD (101 atoms): 215 s on 16 vCPUs (AMD EPYC).", "a search for a fragment's poses among spectators with the learned potential PET-MAD (117 atoms): 400 s on 16 vCPUs (AMD EPYC).", "r²SCAN+rVV10 single point on a slab in our DFT code, with a search for lower electronic states, 2 runs (112 to 117 atoms): 358 to 572 s each on 16 vCPUs (AMD EPYC, Intel Xeon).", "optB88-vdW single point on a slab in our DFT code, with a search for lower electronic states, 2 runs (112 to 117 atoms): 72 to 160 s each on 16 vCPUs (AMD EPYC).", "RPBE single point on a slab in our DFT code, with a search for lower electronic states, 2 runs (112 to 117 atoms): 49 to 140 s each on 16 vCPUs (AMD EPYC, Intel Xeon).", "rev-vdW-DF2 force constants of an adsorbate by finite differences in our DFT code (117 atoms): 1,039 s on 16 vCPUs (Intel Xeon)."]}